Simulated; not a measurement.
{"formula": "Sc2HfTiAs4", "space_group": "P2/m", "property": "plasma frequency and Fermi velocity", "method": {"name": "r²SCAN", "program": "The DFT code and BoltzTraP2 26.3.1", "known_error": "In our tests on 28 metals, its plasma frequencies missed the measured ones by 13% in the median and were mostly too high, most of all in the magnets Fe and FeSn, at 1.7 and 2.6 times the measured."}, "notes": ["BoltzTraP2 interpolated the bands from 3588 irreducible k-points. The sums over the Fermi surface are at 300 K, without spin–orbit coupling. The plasma frequency is Drude's, unscreened. All electrons are taken to have one mean free path λ, which isn't calculated. Correlations that make electrons heavier are left out.", "These are the figures of the magnetic order that is given, and can change much with that order.", "The remaining notes are on the crystal's structure and ground state.", "r²SCAN can give a metal moments that are too large, or that the real one lacks, and can choose the wrong order."], "structure": {"cell": {"a": 6.579, "b": 3.804, "c": 6.621, "beta": 109.53}, "sites": [["Sc", "1a", 0, 0, 0], ["Sc", "1e", 0.5, 0.5, 0], ["Hf", "1f", 0, 0.5, 0.5], ["Ti", "1g", 0.5, 0, 0.5], ["As", "2m", 0.2526, 0, 0.7459], ["As", "2n", 0.257, 0.5, 0.258]], "relaxed_in": "r²SCAN", "starting_structure": "a calculated one from the Alexandria database"}, "values": {"plasma_frequency_eV": 2.41, "rms_fermi_velocity_1e5_m_per_s": 3.61, "resistivity_times_mean_free_path_1e-16_ohm_m2": 34.6, "lowest_plasma_frequency_eV": 1.51, "highest_plasma_frequency_eV": 3.1, "resistivity_times_mean_free_path_along_best_axis_1e-16_ohm_m2": 22.0, "resistivity_times_mean_free_path_along_worst_axis_1e-16_ohm_m2": 70.6}, "ground_state": {"method": "r²SCAN", "program": "dft", "energy_above_hull_meV_per_atom": 38, "magnetic_order": "antiferromagnetic"}, "notes_on_the_results": {"notes": ["The plasma frequency is 3.10 eV along b, 2.36 at 2° from [101] and 1.51 along [10−1], with a root mean square of 2.41. On their own k-mesh, these sums have 0.33 states per eV and atom at the Fermi level.", "The resistivity times λ is 22.0 × 10⁻¹⁶ Ω m² along b, 37.1 at 3° from [101] and 70.6 at 3° from [10−1], with a harmonic mean of 34.6."]}, "run_times": {"this_property": ["r²SCAN single point with band energies, 15 runs (16 atoms, 300 k-points, spin-polarised): from 73 s (bands at 320 k-points) to 2.1 min (bands at 598 k-points) on 16 vCPUs (AMD EPYC), summing to 26 min.", "BoltzTraP2, band interpolation and Boltzmann transport, 4 runs (16 atoms, 14 bands): from 6 s (70 irreducible k-points) to 13 s (1,314 irreducible k-points) on 4 vCPUs (AMD EPYC), summing to 33 s.", "BoltzTraP2, band interpolation and Boltzmann transport (16 atoms, 14 bands, 3,588 irreducible k-points): 34 s on 32 vCPUs (Intel Xeon).", "Together these used 7.3 vCPU-hours."]}}